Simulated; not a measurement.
{"property": "cleavage", "host": "Sc", "host_structure": "hcp", "plane": "(1 0 -1 1)", "series": ["The cleavage of hcp Sc", "The cleavage of hcp crystals on (1 0 -1 1)"], "definition": "The work of separation is the energy to part the crystal at a cut, per unit area, and so is the sum of the two new faces' energies. The rigid one moves the two sides apart with no atom relaxed, and the traction is its slope with the opening. The cut is the one with the lowest relaxed work that was found in the plane's own cell, and the lowest work also counts any wider cell that was searched. Griffith's toughness is the stress intensity at which a sharp mode-I crack on this plane releases the lowest work, by anisotropic elasticity in plane strain. It is given as a range over the directions of the crack's front. It leaves out lattice trapping and plastic flow, so a ductile metal's real toughness is far higher. The z axis is the plane's normal, so a slab's upper face is (1 0 -1 1).", "method": "r²SCAN in VASP 6.6.1 (a patched build), on 14 atoms that are 17.6 Å thick, in a cell of 3.33 × 6.16 Å at 74°, with about 12.5 Å of vacuum once they're apart. The learned potential PET-MAD ranked 3 cuts of the plane's own cell, and searched the lowest for other forms, in 66 relaxations from shakes and bursts of heat. It searched 2 doubled cells and the 2×2 one likewise, for reconstructions and stepped cuts, in 399 more. r²SCAN then relaxed the starts that are listed, and every value and structure here is DFT's. No atom was added or removed, and a reconstruction of a longer period would be missed. Proposed forms in which a layer peels off, or a whole dense plane of a clean face slides onto other sites, were left out, since in a metastable crystal they begin another phase. The slab's middle, with 2 of its atoms, was held as in the crystal. The rest was relaxed on 63 k-points, and the energy is on 175 k-points, with Methfessel–Paxton smearing of 0.16 eV and, where its faces differ, a dipole correction. A relaxation had that only if the slab has a gap and its two vacuum levels differ by over 1 eV. The closed cell has the same points in the plane, and its cut was opened by lengthening its third vector, with fewer points along that as it opens, which can move the curve's tail by up to 3% of the work. All values are from plane waves to 600 eV and the PAW dataset Sc_sv_GW. Stresses were corrected for the basis's Pulay stress. The clean cells were run without spin. PBEsol, RPBE and r²SCAN+rVV10 repeated the key energies, and the traction at r²SCAN's peak, as single points on its structures, strained to their own lattices, but for r²SCAN+rVV10, which is on r²SCAN's. The other functionals had the starting moments of r²SCAN's magnetic states, and tried no others. Bader's charges aren't given, since this crystal's density seems to have maxima between its atoms, each of which critic2 gives to one neighbour by chance. Neighbours are listed out to 3.94 Å, or to 1.22 times the nearest one's distance if that is more, and gaps are those on the k-mesh. There is no spin–orbit coupling, zero-point motion or temperature.", "known_errors": "The main method missed its check against published measurements, most of them taken from abstracts or at second hand: Griffith's toughness was off by 64% (1.3 MPa√m) at the median of 12 measured planes of metallic crystals, and too low in 9, as plastic flow adds to the real one, and the order was right in 60% of the pairs whose measurements differ by over 30%. The plane of lowest toughness was one that is seen to cleave most readily in 36 of 47 crystals. In a sample of planes, a finer k-mesh or a thicker slab moved the work by under 1%, but by 3% where a face reconstructs deeply. Single points in a second code, our DFT code, on the same structures gave most works within 2%, and all within about 4%. With dispersion a slab still attracts its images: twice the vacuum raised such functionals' works by up to 0.013 J/m², which is 3% of a layered crystal's. A harder search of the wider cells was then added wherever a wider form competes, except in metallic elements, but such a plane may have a still lower one. The traction is that of the cut of the lowest rigid work, and on the learned potential another cut's peak is over 10% lower in 4% of planes.", "doubts": ["r²SCAN gives the unstrained Sc moments of up to 0.26 μB, which lower it by 31 meV an atom. It isn't a ferromagnet, so that was taken as the functional's error, and its own atoms were given no moments."], "rigid_work_of_separation_J_per_m2": {"r2SCAN": 2.7, "PBEsol": 2.78, "RPBE": 2.32, "r2SCAN+rVV10": 2.95}, "relaxed_work_of_separation_J_per_m2": {"r2SCAN": 2.61, "PBEsol": 2.7, "RPBE": 2.24, "r2SCAN+rVV10": 2.86}, "agreement_on_the_lowest_work": "The methods span 0.62 J/m², or 24% of their mean size.", "peak_traction_GPa": {"r2SCAN": 11.6, "PBEsol": 11.6, "RPBE": 9.99, "r2SCAN+rVV10": 12.1}, "agreement_on_the_traction": "The methods span 2.11 GPa, or 19% of their mean size.", "opening_at_the_peak_r2SCAN_ang": 0.94, "Griffith_toughness_r2SCAN_MPa_sqrt_m": [0.442, 0.454], "stiffness_along_the_normal_r2SCAN_GPa": 90, "cut": {"bonds_broken_in_the_cell": "3 Sc–Sc of 3.23 Å, 4 Sc–Sc of 3.33 Å", "outermost_atoms": "1 Sc on both faces", "gap_between_its_atomic_planes_ang": 2.1, "bonds_broken_per_nm2": 35.4, "rigid_work_per_broken_bond_r2SCAN_eV": 0.48}, "perfect_crystal_r2SCAN": {"space_group": "P6_3/mmc (194)", "conventional_cell_to_which_the_indices_refer": {"a_ang": 3.33, "c_ang": 5.185, "gamma": 120.0}, "atoms": [{"element": "Sc", "neighbours_ang": "6 Sc at 3.228, 6 Sc at 3.330"}]}, "rigid_opening_r2SCAN": {"columns": ["opening_ang", "energy_J_per_m2", "traction_GPa"], "rows": ["0 | 0.0 | 0.02", "0.15 | 0.034 | 4.3", "0.3 | 0.121 | 7.32", "0.45 | 0.246 | 9.3", "0.6 | 0.395 | 10.6", "0.8 | 0.617 | 11.4", "0.94 | 0.779 | 11.6", "1.05 | 0.906 | 11.5", "1.4 | 1.292 | 10.4", "1.9 | 1.754 | 8.07", "2.6 | 2.205 | 4.94", "3.6 | 2.531 | 1.94", "apart | 2.701 | –"]}, "starts_on_the_coarser_mesh_r2SCAN": [{"start": "the rigid cut", "work_J_per_m2": 2.61, "ended": "as the one given"}, {"start": "the rigid cut", "cut": {"bonds_broken_in_the_cell": "5 Sc–Sc of 3.23 Å, 4 Sc–Sc of 3.33 Å", "outermost_atoms": "1 Sc on both faces", "gap_between_its_atomic_planes_ang": 0.42}, "work_J_per_m2": 3.16}, {"start": "a shake of the best", "work_J_per_m2": 2.61}], "relaxed_slab_r2SCAN": {"work_function_eV": 3.41, "outermost_atoms_of_either_face": [{"element": "Sc", "depth_ang": 0.0, "moved_outwards_ang": -0.15, "moved_sideways_ang": 0.01, "neighbours_ang": "1 Sc at 3.087, 2 Sc at 3.198, 2 Sc at 3.216, 1 Sc at 3.256, 2 Sc at 3.330"}, {"element": "Sc", "depth_ang": 0.4, "moved_outwards_ang": -0.13, "moved_sideways_ang": 0.02, "neighbours_ang": "2 Sc at 3.143, 2 Sc at 3.198, 2 Sc at 3.232, 1 Sc at 3.256, 2 Sc at 3.330"}, {"element": "Sc", "depth_ang": 2.35, "moved_outwards_ang": 0.02, "moved_sideways_ang": 0.01, "neighbours_ang": "2 Sc at 3.143, 3 Sc at 3.219, 2 Sc at 3.236, 1 Sc at 3.267, 4 Sc at 3.332"}], "structure": {"cell_ang": [[3.33, 0.0, 0.0], [1.665, 5.933, 0.0], [0.0, 0.0, 28.0]], "atoms_ang": ["Sc 0.000 -2.478 6.401", "Sc 0.000 0.754 6.796", "Sc 1.665 -1.054 8.755", "Sc 1.665 2.140 9.194", "Sc 3.330 0.324 11.293", "Sc 3.330 3.542 11.735", "Sc 4.995 1.741 13.811", "Sc 4.995 4.942 14.231", "Sc 6.660 3.141 16.308", "Sc 6.660 6.359 16.750", "Sc 8.326 4.543 18.849", "Sc 8.326 7.737 19.288", "Sc 9.991 5.929 21.247", "Sc 9.991 9.161 21.642"]}}, "run_times": ["r²SCAN relaxation of the crystal, in VASP (2 atoms): 484 s on 16 vCPUs (AMD EPYC).", "a search of cuts and their faces on the learned potential PET-MAD (14 atoms): 102 s on 16 vCPUs (Intel Xeon).", "r²SCAN relaxation of a slab, in VASP, 2 runs (14 atoms): 1,421 to 3,715 s each on 16 vCPUs (AMD EPYC).", "r²SCAN relaxation of a slab, from a shake, in VASP (14 atoms): 1,666 s on 16 vCPUs (AMD EPYC).", "r²SCAN single point of a slab, in VASP, 4 runs (14 atoms): 662 to 2,503 s each on 16 vCPUs (AMD EPYC, Intel Xeon).", "r²SCAN single point of the closed cell, in VASP (14 atoms): 1,540 s on 16 vCPUs (AMD EPYC).", "r²SCAN single point of a partly opened cut, in VASP, 11 runs (14 atoms): 1,608 to 3,307 s each on 16 vCPUs (AMD EPYC, Intel Xeon).", "PBEsol relaxation of the crystal, in VASP (2 atoms): 103 s on 16 vCPUs (AMD EPYC).", "PBEsol single point of the closed cell, in VASP (14 atoms): 656 s on 16 vCPUs (Intel Xeon).", "PBEsol single point of a slab, in VASP, 2 runs (14 atoms): 396 to 747 s each on 16 vCPUs (AMD EPYC).", "PBEsol single point of a partly opened cut, in VASP (14 atoms): 1,553 s on 16 vCPUs (AMD EPYC).", "RPBE relaxation of the crystal, in VASP (2 atoms): 97 s on 16 vCPUs (AMD EPYC).", "RPBE single point of the closed cell, in VASP (14 atoms): 1,187 s on 16 vCPUs (AMD EPYC).", "RPBE single point of a slab, in VASP, 2 runs (14 atoms): 910 to 979 s each on 16 vCPUs (AMD EPYC).", "RPBE single point of a partly opened cut, in VASP (14 atoms): 1,545 s on 16 vCPUs (AMD EPYC).", "r²SCAN+rVV10 single point of the closed cell, in VASP (14 atoms): 1,460 s on 16 vCPUs (AMD EPYC).", "r²SCAN+rVV10 single point of a slab, in VASP, 2 runs (14 atoms): 1,436 to 1,498 s each on 16 vCPUs (AMD EPYC).", "r²SCAN+rVV10 single point of a partly opened cut, in VASP (14 atoms): 1,671 s on 16 vCPUs (AMD EPYC).", "a search of faces in a wider cell on the learned potential PET-MAD, 3 runs (28 to 56 atoms): 165 to 780 s each on 16 vCPUs (AMD EPYC).", "r²SCAN phonons and stiffness of the unstrained crystal, in VASP (36 atoms): 9,029 s on 32 vCPUs (Intel Xeon)."]}